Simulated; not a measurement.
{"material": "amorphous Al₂Ge₂O₇ on 4H-SiC", "family": "amorphous insulators on GaN and silicon carbide", "design": {"channel": "4H-SiC", "host": "Ge", "guest": "Al", "share": 0.5, "nitrogen": 0}, "what": "one cell of amorphous Al₂Ge₂O₇", "formula": "Al22Ge22O77", "method": "Quenched from the melt with the learned potential PET-MAD, which also gave the vibrations, and relaxed with its cell in r²SCAN (our DFT code). The gap with vibrations is from one snapshot, so its difference from the gap at rest is noisy. A gap is at Γ. It passes over one filled level for every 20 anions, and up to as many empty ones that are spread over fewer than ten atoms. The optical permittivity is from r²SCAN in VASP.", "check_against_measurements": {"summary": "Barriers for holes were compared with 18 photoemission values from three groups, mostly of simple oxides on GaN. A change of insulator within one group's values was 0.63 eV off, against 1.03 eV for predicting no change, but among the metal oxides alone it was hardly better than predicting no change. Barriers for electrons failed the same check (1.6 eV off, no better than no change), and oxynitrides, the interface's own dipole and the other properties are unchecked.", "properties": {"barrier for holes": {"bar": "missed, with an error in a change of 0.63 eV, where 0.5 was allowed and predicting no change gives 1.03", "least_change_taken_as_resolved": "0.65 eV"}}, "failed": {"barrier for electrons": "an error in a change of 1.63 eV, against a bar of 0.50 and 1.60 for predicting no change"}}, "known_limit": "Against 12 measured cases on GaN and SiC, ten of this method's conduction edges were within about 0.8 eV, as often high as low. MgO's was about 3 eV too low, and that of an oxide of Al and Ti 1.5 eV too high. So a change in the barrier for electrons between insulators was no better than predicting none.", "caveats": ["By our own rule, a cell is partly crystallised if its cations' strongest Bragg peak is over half a perfect crystal's. Glassy ones have 0.15 to 0.4 of it, and some lie between.", "The hybrid's gaps of these glasses can miss those of real films by about 2 eV either way. Silica's is 9.9 eV against a measured 8.9 (Afanas'ev and Stesmans, 2000), and MgO's barriers on GaN are 2.3 eV for holes and 0.1 for electrons, against a measured 1.2 and 2.8 (Supardan and colleagues, 2019)."], "quench_ps": 14.1, "partly_crystallised": false, "density_g_cm3": 3.154, "optical_permittivity_zz": 2.459, "gap_ev": {"r2scan": 3.735, "hse06": 4.903, "dielectric_dependent_pbe0": 7.308, "dielectric_dependent_pbe0_with_vibrations": 6.987}, "cations": {"Al": {"anions_around": 4.091, "median_bond_angstrom": 1.777}, "Ge": {"anions_around": 4.136, "median_bond_angstrom": 1.752}}, "largest_force_left_ev_angstrom": 0.046, "structure_from_learned_potential": {"lattice_angstrom": [[12.117, 0.0, 0.0], [0.0, 12.117, 0.0], [0.0, 0.0, 12.117]], "sites_fractional": [["O", 0.7561, 0.9546, 0.9984], ["Al", 0.5776, 0.5654, 0.4268], ["O", 0.5455, 0.3143, 0.0094], ["O", 0.9372, 0.4946, 0.1077], ["Al", 0.6256, 0.6723, 0.033], ["O", 0.3731, 0.2248, 0.3768], ["Al", 0.0183, 0.524, 0.992], ["O", 0.0915, 0.6631, 0.0081], ["O", 0.7939, 0.6036, 0.2649], ["Al", 0.217, 0.8035, 0.5506], ["O", 0.5081, 0.3478, 0.8073], ["O", 0.5137, 0.0522, 0.2939], ["O", 0.9677, 0.0003, 0.3222], ["O", 0.0947, 0.7395, 0.5183], ["O", 0.4928, 0.6121, 0.529], ["O", 0.3968, 0.0395, 0.5239], ["O", 0.6583, 0.7901, 0.149], ["O", 0.2415, 0.5491, 0.1544], ["Ge", 0.0775, 0.5997, 0.4898], ["Ge", 0.0696, 0.7741, 0.9044], ["O", 0.7904, 0.1728, 0.3901], ["O", 0.7634, 0.3824, 0.8959], ["O", 0.6113, 0.4566, 0.3396], ["O", 0.4587, 0.5578, 0.7403], ["O", 0.3188, 0.9772, 0.2741], ["Al", 0.8769, 0.4207, 0.7913], ["Ge", 0.5724, 0.6335, 0.8087], ["O", 0.0777, 0.7221, 0.7705], ["Al", 0.022, 0.1141, 0.2602], ["Al", 0.2555, 0.5955, 0.2952], ["O", 0.1613, 0.8802, 0.9214], ["Ge", 0.8972, 0.9102, 0.0299], ["O", 0.6023, 0.4206, 0.6136], ["Al", 0.2992, 0.8774, 0.9645], ["Ge", 0.8045, 0.5311, 0.1318], ["O", 0.2182, 0.7349, 0.2378], ["O", 0.6892, 0.4328, 0.1175], ["Ge", 0.7231, 0.7368, 0.2712], ["O", 0.224, 0.9229, 0.6285], ["Ge", 0.0691, 0.1899, 0.5084], ["O", 0.2624, 0.1544, 0.6824], ["O", 0.1337, 0.3068, 0.5584], ["O", 0.695, 0.1604, 0.9051], ["Ge", 0.8791, 0.2609, 0.3191], ["O", 0.5984, 0.6841, 0.334], ["Ge", 0.666, 0.1306, 0.3255], ["O", 0.8604, 0.0555, 0.8083], ["Al", 0.732, 0.0256, 0.8658], ["O", 0.9324, 0.8103, 0.9314], ["Al", 0.6718, 0.9395, 0.1231], ["Ge", 0.5921, 0.3731, 0.2264], ["O", 0.7636, 0.6323, 0.0417], ["O", 0.6285, 0.9514, 0.7994], ["O", 0.5835, 0.7493, 0.9117], ["O", 0.7248, 0.0118, 0.2447], ["Ge", 0.4828, 0.6751, 0.2372], ["Al", 0.8306, 0.5227, 0.3924], ["O", 0.9709, 0.1329, 0.5931], ["O", 0.1472, 0.0963, 0.201], ["O", 0.9266, 0.2285, 0.9792], ["O", 0.9213, 0.2011, 0.1976], ["O", 0.9925, 0.0137, 0.0341], ["O", 0.1696, 0.1652, 0.9822], ["Al", 0.9504, 0.1394, 0.7322], ["Ge", 0.4278, 0.0117, 0.1738], ["O", 0.967, 0.5013, 0.8627], ["O", 0.31, 0.9875, 0.0628], ["O", 0.236, 0.5568, 0.8184], ["Ge", 0.5234, 0.8638, 0.828], ["O", 0.1724, 0.0928, 0.4752], ["O", 0.5042, 0.7539, 0.7269], ["Al", 0.361, 0.2715, 0.2428], ["Ge", 0.4338, 0.2955, 0.9233], ["Al", 0.2186, 0.1767, 0.8321], ["O", 0.0733, 0.1294, 0.814], ["O", 0.5961, 0.5487, 0.9272], ["O", 0.359, 0.1809, 0.8882], ["O", 0.5275, 0.6138, 0.1197], ["O", 0.1722, 0.5483, 0.3953], ["O", 0.842, 0.3975, 0.3255], ["O", 0.1097, 0.5376, 0.6203], ["Al", 0.2442, 0.4174, 0.0919], ["Ge", 0.1691, 0.6258, 0.7152], ["O", 0.3963, 0.9076, 0.8624], ["Al", 0.2155, 0.6807, 0.0928], ["Ge", 0.2625, 0.0489, 0.5787], ["O", 0.134, 0.4362, 0.9967], ["O", 0.8657, 0.8604, 0.1602], ["O", 0.6437, 0.2385, 0.229], ["Ge", 0.4545, 0.1158, 0.4175], ["O", 0.2049, 0.3207, 0.7884], ["O", 0.5915, 0.1475, 0.4524], ["O", 0.2813, 0.6986, 0.6418], ["O", 0.2389, 0.3095, 0.1802], ["O", 0.4352, 0.8101, 0.2333], ["O", 0.3625, 0.3775, 0.6181], ["O", 0.3761, 0.1541, 0.149], ["O", 0.4521, 0.375, 0.2033], ["Al", 0.0257, 0.1278, 0.9557], ["Al", 0.4236, 0.6651, 0.6373], ["Al", 0.2433, 0.3023, 0.6467], ["Ge", 0.4783, 0.4175, 0.6865], ["O", 0.9461, 0.5715, 0.4503], ["O", 0.3324, 0.3976, 0.9684], ["O", 0.3975, 0.5955, 0.3187], ["O", 0.3056, 0.8061, 0.4379], ["O", 0.6871, 0.6211, 0.7232], ["O", 0.3152, 0.7498, 0.0248], ["O", 0.8353, 0.4622, 0.6617], ["Al", 0.8526, 0.9335, 0.2873], ["Al", 0.6403, 0.4146, 0.9697], ["O", 0.7192, 0.5615, 0.4864], ["O", 0.0159, 0.2223, 0.3764], ["Al", 0.2174, 0.4305, 0.8776], ["Ge", 0.239, 0.1159, 0.0993], ["Ge", 0.8128, 0.2382, 0.8962], ["Ge", 0.7121, 0.5165, 0.6261], ["O", 0.5375, 0.9752, 0.0886], ["Ge", 0.3077, 0.8377, 0.3011], ["O", 0.8863, 0.272, 0.7688], ["O", 0.7891, 0.8229, 0.3594]]}, "structure_after_r2scan": {"lattice_angstrom": [[12.139, -0.227, 0.233], [-0.227, 12.198, -0.22], [0.233, -0.22, 12.183]], "sites_fractional": [["O", 0.7552, 0.95, 0.0041], ["Al", 0.5859, 0.5599, 0.4333], ["O", 0.541, 0.317, 0.9998], ["O", 0.9341, 0.4993, 0.1032], ["Al", 0.6231, 0.6707, 0.0355], ["O", 0.3661, 0.2315, 0.3716], ["Al", 0.0188, 0.5224, 0.9871], ["O", 0.0907, 0.6624, 0.0082], ["O", 0.7961, 0.6088, 0.2649], ["Al", 0.2295, 0.8027, 0.5561], ["O", 0.5033, 0.3426, 0.7959], ["O", 0.5074, 0.0654, 0.2818], ["O", 0.9596, 0.0072, 0.323], ["O", 0.1051, 0.7391, 0.5291], ["O", 0.492, 0.6054, 0.5295], ["O", 0.3932, 0.0489, 0.5113], ["O", 0.6552, 0.7889, 0.1521], ["O", 0.2332, 0.5514, 0.1482], ["Ge", 0.074, 0.6033, 0.493], ["Ge", 0.0697, 0.7703, 0.9082], ["O", 0.79, 0.1847, 0.3859], ["O", 0.7642, 0.3816, 0.8985], ["O", 0.6188, 0.4508, 0.3443], ["O", 0.4609, 0.5531, 0.742], ["O", 0.3177, 0.9678, 0.2623], ["Al", 0.8766, 0.4162, 0.7895], ["Ge", 0.5757, 0.6283, 0.8108], ["O", 0.0797, 0.7167, 0.7741], ["Al", 0.0251, 0.1166, 0.2636], ["Al", 0.244, 0.5934, 0.2901], ["O", 0.1624, 0.8777, 0.9246], ["Ge", 0.8947, 0.9094, 0.0318], ["O", 0.6033, 0.421, 0.6057], ["Al", 0.2993, 0.8747, 0.9626], ["Ge", 0.8033, 0.5378, 0.1292], ["O", 0.2179, 0.7334, 0.2408], ["O", 0.6896, 0.4354, 0.1168], ["Ge", 0.7181, 0.7374, 0.2705], ["O", 0.2319, 0.9253, 0.6313], ["Ge", 0.0678, 0.1852, 0.5121], ["O", 0.2617, 0.1552, 0.6802], ["O", 0.1345, 0.3018, 0.5643], ["O", 0.6975, 0.1567, 0.9175], ["Ge", 0.8902, 0.2687, 0.3218], ["O", 0.597, 0.6724, 0.3349], ["Ge", 0.6685, 0.1406, 0.3192], ["O", 0.8633, 0.0519, 0.8165], ["Al", 0.7346, 0.0229, 0.8765], ["O", 0.9331, 0.8063, 0.9357], ["Al", 0.6639, 0.9371, 0.1265], ["Ge", 0.5984, 0.3706, 0.2277], ["O", 0.7611, 0.6349, 0.0442], ["O", 0.6348, 0.9456, 0.8074], ["O", 0.5828, 0.7444, 0.916], ["O", 0.7201, 0.0145, 0.2447], ["Ge", 0.4789, 0.6631, 0.2445], ["Al", 0.8355, 0.5315, 0.3903], ["O", 0.9682, 0.1286, 0.5982], ["O", 0.1504, 0.0947, 0.2022], ["O", 0.925, 0.2334, 0.9839], ["O", 0.9377, 0.2074, 0.2007], ["O", 0.9875, 0.0178, 0.0341], ["O", 0.1659, 0.1658, 0.9846], ["Al", 0.9505, 0.1366, 0.7376], ["Ge", 0.423, 0.0186, 0.1658], ["O", 0.9692, 0.4982, 0.8589], ["O", 0.3107, 0.9917, 0.0536], ["O", 0.236, 0.555, 0.8096], ["Ge", 0.5288, 0.8558, 0.8334], ["O", 0.1673, 0.0861, 0.4776], ["O", 0.5148, 0.7464, 0.7296], ["Al", 0.3571, 0.2781, 0.2394], ["Ge", 0.4305, 0.2992, 0.9166], ["Al", 0.2167, 0.178, 0.8315], ["O", 0.0716, 0.1326, 0.8168], ["O", 0.5985, 0.5461, 0.9265], ["O", 0.3534, 0.1821, 0.8877], ["O", 0.5265, 0.6067, 0.1227], ["O", 0.1526, 0.5466, 0.3858], ["O", 0.8585, 0.4048, 0.3294], ["O", 0.108, 0.5371, 0.6157], ["Al", 0.2375, 0.4188, 0.0868], ["Ge", 0.17, 0.6235, 0.7125], ["O", 0.3999, 0.8976, 0.8602], ["Al", 0.2123, 0.6827, 0.0946], ["Ge", 0.2609, 0.0495, 0.5747], ["O", 0.132, 0.4365, 0.9918], ["O", 0.865, 0.8612, 0.1616], ["O", 0.6564, 0.2415, 0.2197], ["Ge", 0.4492, 0.1282, 0.4067], ["O", 0.2085, 0.3196, 0.789], ["O", 0.5857, 0.1633, 0.441], ["O", 0.2884, 0.6987, 0.6444], ["O", 0.2405, 0.3201, 0.1795], ["O", 0.4434, 0.7991, 0.2411], ["O", 0.363, 0.3765, 0.6129], ["O", 0.3706, 0.1578, 0.1457], ["O", 0.4613, 0.3723, 0.2043], ["Al", 0.0207, 0.1322, 0.9589], ["Al", 0.4284, 0.6595, 0.6431], ["Al", 0.2442, 0.2991, 0.6467], ["Ge", 0.4787, 0.4146, 0.6812], ["O", 0.9385, 0.5906, 0.4623], ["O", 0.3312, 0.4026, 0.9636], ["O", 0.3824, 0.5873, 0.3179], ["O", 0.3121, 0.8114, 0.4381], ["O", 0.6932, 0.6155, 0.7256], ["O", 0.3129, 0.7532, 0.0261], ["O", 0.834, 0.451, 0.6618], ["Al", 0.8449, 0.9386, 0.2866], ["Al", 0.6405, 0.4177, 0.9719], ["O", 0.724, 0.5626, 0.4896], ["O", 0.0189, 0.222, 0.3837], ["Al", 0.2206, 0.4338, 0.8741], ["Ge", 0.2368, 0.1134, 0.0928], ["Ge", 0.813, 0.2404, 0.9038], ["Ge", 0.7187, 0.512, 0.6256], ["O", 0.5339, 0.9693, 0.0857], ["Ge", 0.3146, 0.8335, 0.3011], ["O", 0.8875, 0.2684, 0.7739], ["O", 0.7765, 0.8304, 0.3589]]}, "run_times": ["r²SCAN and HSE06 on the channel's crystal in our DFT code (8 atoms): 8 s on 16 vCPUs (Intel Xeon).", "melt, quench and vibrations of the glass with PET-MAD, 6 runs (121 atoms): 3,716 to 3,879 s each on 4 vCPUs (AMD EPYC).", "r²SCAN relaxation of the glass in our DFT code, 6 runs (121 atoms): 170 to 587 s each on 16 vCPUs (AMD EPYC, Intel Xeon).", "levels of the glass in our DFT code, once with HSE06 and twice with dielectric-dependent PBE0, 6 runs (121 atoms): 421 to 585 s each on 16 vCPUs (AMD EPYC, Intel Xeon).", "melt and quench of the insulator on the channel with PET-MAD, 10 runs (290 atoms): 1,272 to 2,353 s each on 16 vCPUs (AMD EPYC).", "r²SCAN relaxation of the stack in our DFT code, 10 runs (386 atoms): 254 to 558 s each on 16 vCPUs (AMD EPYC, Intel Xeon)."]}